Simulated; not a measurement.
{"formula": "Ti3WC4", "space_group": "R-3m", "property": "orbital make-up of the electronic states", "method": {"name": "r²SCAN, with Löwdin's projections of the states", "program": "our DFT code", "known_error": "In our tests on 61 crystals, our DFT code and VASP agreed within 0.05 eV on a centre and 1 point on a share nine times in ten, but another choice of orbitals often changes a share by 10 to 60% of itself, and typically moves a centre by 0.1 eV, or by 0.3 for an early metal's d and 0.7 for a metal's p."}, "notes": ["Our DFT code projects the states on free atoms' orbitals, made orthogonal by Löwdin's method, and our own script averages over energy, so counts and shares are approximate.", "A shell's centre is the mean energy of the middle 80% of its filled states, over all its element's atoms, and its marks are the means around their 10% and 90% points. Its count includes its share of the bonds, so a formally empty shell has one too.", "Energies are from the Fermi level, and states are counted down to −17 eV. A shell may have gaps between its marks, so its centre is a mean and needn't be a level. Weight in a distant band can pull a mark far out, and the centre too.", "Densities of states are of both spins, and are converged to about 5%, except beside narrow peaks and in dips. Those at the Fermi level are averaged over about 0.1 eV, so beside a steep edge they take in its tail.", "The rest of the states lies in shells that aren't named, such as most elements' outer s, or in no orbital, as between the atoms. Most metals' empty p shells aren't projected on, so their neighbours' counts and shares take in part of that weight.", "These states are calculated without spin–orbit coupling, which would split W 5d."], "caution": "The crystal's structure or ground state is in some doubt; see the notes after the results.", "structure": {"cell": {"a": 3.059, "c": 30.114}, "sites": [["Ti", "3a", 0, 0, 0], ["Ti", "6c", 0, 0, 0.2506], ["W", "3b", 0, 0, 0.5], ["C", "6c", 0, 0, 0.125], ["C", "6c", 0, 0, 0.375]], "relaxed_in": "r²SCAN", "starting_structure": "a calculated one from the Materials Project"}, "values": {"filled_shells": {"Ti 3d": {"electrons_per_atom": 2.7, "centre_eV": -3.73, "lower_mark_eV": null, "upper_mark_eV": -1.5}, "W 5d": {"electrons_per_atom": 4.6, "centre_eV": null, "lower_mark_eV": null, "upper_mark_eV": -1.1}, "C 2p": {"electrons_per_atom": 3.4, "centre_eV": -4.04, "lower_mark_eV": -6.4, "upper_mark_eV": -1.7}}, "states_at_the_fermi_level_per_eV_per_atom": 0.23, "mean_states_per_eV_per_atom_in_ranges_from_the_fermi_level": {"−1.5 to 0 eV": 0.21, "−0.3 to 0 eV": 0.19, "0 to 0.3 eV": 0.32, "0 to 1.5 eV": 0.42}, "shares_at_the_fermi_level_percent": {"Ti 3d": 44, "C 2p": 29, "W 5d": 24, "the rest": 4}, "states_at_the_fermi_level_per_eV_per_atom_of_its_element": {"Ti 3d": 0.27, "W 5d": 0.43, "C 2p": 0.13}}, "ground_state": {"method": "r²SCAN", "program": "our DFT code", "energy_above_hull_meV_per_atom": 57, "magnetic_order": "none"}, "notes_on_the_results": {"notes": ["Part of W 5d lies far down, among the s bands, which pull its lower mark down to −11.0 eV, and can pull its centre too, which comes out at −5.18 eV, so neither is given as a value.", "Part of Ti 3d lies far down, among the s bands, which pull its lower mark down to −8.9 eV, so that isn't given as a value.", "Within 1.5 eV of the Fermi level the density of states, per eV and atom and averaged over about 0.1 eV, is highest (0.66) at the upper end of that range. Within 1.5 eV of the Fermi level it is lowest (0.16) at −1.20 eV.", "The remaining notes are on the crystal's structure and ground state.", "Another structure of this formula, one from Alexandria in space group I4/mmm, lies 42 meV per atom below the crystal."]}, "run_times": {"this_property": ["Our DFT code, r²SCAN single point with density of states (8 atoms, 13×13×13 k-mesh, 25×25×25 k-mesh for the density of states): 25 s on 16 vCPUs (AMD EPYC)."]}}